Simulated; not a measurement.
{"material": "Bi(0001) on La₂O₃(0001) (A-type sesquioxide structure)", "family": "metal films on oxides and halides", "design": {"metal": "Bi(0001)", "substrate": "La2O3(0001)"}, "interface": "Bi(0001) on La₂O₃(0001) (A-type sesquioxide structure)", "metal_structure": "α-arsenic", "model": "A clean film on a clean face, at 0 K. It is strained to a common cell with at least six of its atoms to a layer, and never to a smaller one or a multiple of that, even where the two lattices match, so it usually meets the face at many different sites. The work of adhesion is the work to part them, or twice the metal's surface energy if that is less. The contact angle follows from it by the Young–Dupré equation.", "method": "r²SCAN+rVV10 with PAW, in the DFT code. The learned potential PET-MAD searched for the face's reconstruction and the film's placing, and DFT relaxed the lowest that it found, with the ceramic's lower half held and the film's outer layers rigid. There is no dipole correction. Each material's crystal, the ceramic's surface energy and the metal's were calculated once beforehand, and aren't among this design's timed runs. The crystals are from the DFT code, and a surface energy whose method isn't given above is from the DFT code.", "check_against_measurements": {"summary": "The work of adhesion was compared with published wetting, mostly read at second hand (Harding 1970, Ogino 1973, Li 1992, Gladkikh 2015, and others). Nearly all is of liquid drops, whose works were divided by 0.78, the median ratio of the liquids' measured tensions to the calculated surface energies. On 46 pairs, changes were 0.73 J/m² off, against 0.84 for predicting none, but changes of substrate alone were no better than predicting none, and Fe, Co and Ni on silica came out about 1 J/m² too low. So the least change is supported only for a change of metal. A single contact angle, fitted to all pairs, does better, at 0.60. Pairs that reacted in the laboratory were left out, though some are allowed here, such as Ti on MgO. The angle was not scored, and the height and the barrier are unchecked. Three pairs that were found later, on Y₂O₃ and BaTiO₃, were missed by 0.4 to 0.6 J/m², and leave those figures nearly as they are. Only 16 of the listed crystals were compared, so the rest are unchecked, as are films of Sb, Bi and compounds.", "properties": {"work of adhesion": {"bar": "missed, with an error in a change of 0.73 J/m² where at most 0.45 was allowed, and 73% of signs right where 80% were needed", "least_change_taken_as_resolved": "0.8 J/m²"}}, "failed": {"a work of adhesion's change between two substrates": "an error in a change of 0.68 J/m², against a bar of 0.45 and 0.60 for predicting no change"}}, "warnings": ["There is no spin–orbit coupling, which weakens the bonds of metallic bismuth, and lowers the conduction edge of a compound of lead or bismuth."], "work_of_adhesion_J_per_m2": 0.34, "work_to_part_J_per_m2": 0.34, "work_to_part_before_sides_relax_J_per_m2": 0.34, "work_to_part_by_PET_MAD_J_per_m2": 0.2, "given_back_as_sides_relax_J_per_m2": {"film": 0.0, "ceramic": 0.0}, "contact_angle_degrees": 85, "metal_surface_energy_J_per_m2": 0.31, "ceramic_surface_energy_mean_of_both_faces_J_per_m2": 0.98, "first_layer_above_highest_ceramic_atom_angstrom": 2.99, "first_layer_to_nearest_ceramic_atom": {"Bi–O": {"least_angstrom": 3.01, "mean_angstrom": 3.33, "film_atoms": 7, "film_atoms_near_the_least": 4, "near_means_within_angstrom": 0.35}, "Bi–La": {"least_angstrom": 3.65, "mean_angstrom": 3.87, "film_atoms": 7, "film_atoms_near_the_least": 5, "near_means_within_angstrom": 0.35}}, "in_the_top_angstrom_of_a_cell_of_the_bare_face": "1 O and 1 La", "area_angstrom2": 120.3, "film_principal_strains": [-0.0146, -0.0146], "angle_as_laid_between_film_shortest_in_plane_bond_and_face_shortest_repeat_degrees": 19.1, "k_mesh": [3, 3, 1], "electron_barrier_with_HSE06_edges_eV": 2.67, "ceramic_HSE06_gap_on_its_mesh_eV": 5.29, "barrier_range_over_the_middle_atoms_eV": 0.18, "barrier_definition": "The bulk's HSE06 conduction edge, lined up on the electrostatic potential at the slab's middle atoms, less the slab's r²SCAN+rVV10 Fermi level. The range is the span of those atoms' line-ups. That span is between single sites of a thin, relaxed slab, and isn't the mean's error. In 173 test designs the innermost atoms alone moved the mean by at most about 0.25 eV.", "crystals": ["Bi is indexed in R-3m, with a = 4.521 Å, c = 12.034 Å, as DFT relaxed it. It started from the Crystallography Open Database's entry 9009658, which PET-MAD relaxed first."], "structure_relaxed_by_PET_MAD": {"cell_angstrom": [[11.786, 0.0, 0.0], [-5.893, 10.207, 0.0], [0.0, 0.0, 34.405]], "elements": ["O", "O", "O", "O", "O", "O", "O", "O", "O", "La", "La", "La", "La", "La", "La", "La", "La", "La", "O", "O", "O", "O", "O", "O", "O", "O", "O", "La", "La", "La", "La", "La", "La", "La", "La", "La", "O", "O", "O", "O", "O", "O", "O", "O", "O", "O", "O", "O", "O", "O", "O", "O", "O", "O", "La", "La", "La", "La", "La", "La", "La", "La", "La", "O", "O", "O", "O", "O", "O", "O", "O", "O", "La", "La", "La", "La", "La", "La", "La", "La", "La", "O", "O", "O", "O", "O", "O", "O", "O", "O", "Bi", "Bi", "Bi", "Bi", "Bi", "Bi", "Bi", "Bi", "Bi", "Bi", "Bi", "Bi", "Bi", "Bi", "Bi", "Bi", "Bi", "Bi", "Bi", "Bi", "Bi", "Bi", "Bi", "Bi", "Bi", "Bi", "Bi", "Bi", "Bi", "Bi", "Bi", "Bi", "Bi", "Bi", "Bi", "Bi", "Bi", "Bi", "Bi", "Bi", "Bi", "Bi"], "positions_angstrom": [[0.006, 2.272, 5.5], [-1.959, 5.675, 5.5], [-3.923, 9.077, 5.5], [3.934, 2.272, 5.5], [1.97, 5.675, 5.5], [0.006, 9.077, 5.5], [7.863, 2.272, 5.5], [5.898, 5.675, 5.5], [3.934, 9.077, 5.5], [1.982, 1.147, 6.103], [0.018, 4.549, 6.103], [-1.947, 7.951, 6.103], [5.91, 1.147, 6.103], [3.946, 4.549, 6.103], [1.982, 7.951, 6.103], [9.839, 1.147, 6.103], [7.875, 4.549, 6.103], [5.91, 7.951, 6.103], [5.874, 10.192, 7.606], [9.803, 3.388, 7.606], [7.838, 6.79, 7.606], [-1.983, 10.192, 7.606], [1.945, 3.388, 7.606], [-0.019, 6.79, 7.606], [1.945, 10.192, 7.606], [5.874, 3.388, 7.606], [3.91, 6.79, 7.606], [0.004, 2.271, 9.084], [-1.96, 5.673, 9.084], [-3.925, 9.076, 9.084], [3.933, 2.271, 9.084], [1.968, 5.673, 9.084], [0.004, 9.076, 9.084], [7.861, 2.271, 9.084], [5.897, 5.673, 9.084], [3.933, 9.076, 9.084], [1.964, 1.134, 9.743], [-0.0, 4.536, 9.743], [-1.964, 7.939, 9.743], [5.893, 1.134, 9.743], [3.929, 4.536, 9.743], [1.964, 7.939, 9.743], [9.822, 1.134, 9.743], [7.857, 4.536, 9.743], [5.893, 7.939, 9.743], [-0.002, 2.274, 11.518], [-1.974, 5.673, 11.522], [-3.922, 9.081, 11.525], [3.927, 2.275, 11.516], [1.972, 5.674, 11.516], [0.008, 9.065, 11.521], [7.863, 2.268, 11.52], [5.888, 5.664, 11.517], [3.934, 9.079, 11.516], [1.961, 1.143, 12.196], [0.002, 4.545, 12.196], [-1.963, 7.941, 12.197], [5.886, 1.134, 12.195], [3.923, 4.536, 12.2], [1.974, 7.937, 12.197], [9.823, 1.133, 12.198], [7.849, 4.536, 12.197], [5.893, 7.932, 12.196], [11.819, 0.039, 13.688], [9.802, 3.426, 13.701], [7.812, 6.823, 13.68], [3.974, 0.007, 13.675], [1.948, 3.437, 13.682], [-0.001, 6.78, 13.684], [7.886, -0.019, 13.694], [5.889, 3.361, 13.691], [3.956, 6.829, 13.688], [0.014, 2.261, 15.238], [-1.968, 5.649, 15.214], [-3.939, 9.093, 15.198], [3.982, 2.281, 15.236], [1.947, 5.65, 15.244], [0.003, 9.072, 15.208], [7.868, 2.288, 15.235], [5.882, 5.72, 15.244], [3.896, 9.088, 15.247], [2.014, 1.15, 15.813], [-0.018, 4.518, 15.859], [-1.98, 7.927, 15.77], [5.935, 1.107, 15.85], [3.94, 4.545, 15.832], [1.949, 7.919, 15.833], [9.83, 1.148, 15.84], [7.831, 4.558, 15.829], [5.889, 7.996, 15.85], [6.679, 11.07, 18.87], [9.255, 3.722, 18.906], [10.131, 8.134, 18.844], [16.819, 2.283, 18.896], [13.479, 5.24, 18.925], [14.351, 9.598, 18.92], [5.884, 6.608, 18.903], [7.579, 8.616, 20.453], [4.213, 11.532, 20.578], [10.925, 5.707, 20.509], [11.792, 10.06, 20.517], [14.289, 2.771, 20.516], [15.171, 7.16, 20.554], [6.734, 4.206, 20.546], [5.065, 9.114, 23.281], [7.591, 1.823, 23.281], [8.433, 6.198, 23.281], [9.274, 10.572, 23.281], [11.8, 3.281, 23.281], [12.642, 7.656, 23.281], [16.009, 4.739, 23.281], [6.749, 11.058, 24.894], [9.274, 3.767, 24.894], [10.116, 8.142, 24.894], [16.851, 2.309, 24.894], [13.484, 5.225, 24.894], [14.326, 9.6, 24.894], [5.907, 6.684, 24.894], [7.591, 8.628, 27.292], [4.223, 11.544, 27.292], [10.958, 5.711, 27.292], [11.8, 10.086, 27.292], [14.326, 2.795, 27.292], [15.168, 7.17, 27.292], [6.749, 4.253, 27.292], [5.065, 9.114, 28.905], [7.591, 1.823, 28.905], [8.433, 6.198, 28.905], [9.274, 10.572, 28.905], [11.8, 3.281, 28.905], [12.642, 7.656, 28.905], [16.009, 4.739, 28.905]]}, "structure_relaxed_by_DFT": {"cell_angstrom": [[11.786, 0.0, 0.0], [-5.893, 10.207, 0.0], [0.0, 0.0, 34.405]], "elements": ["O", "O", "O", "O", "O", "O", "O", "O", "O", "La", "La", "La", "La", "La", "La", "La", "La", "La", "O", "O", "O", "O", "O", "O", "O", "O", "O", "La", "La", "La", "La", "La", "La", "La", "La", "La", "O", "O", "O", "O", "O", "O", "O", "O", "O", "O", "O", "O", "O", "O", "O", "O", "O", "O", "La", "La", "La", "La", "La", "La", "La", "La", "La", "O", "O", "O", "O", "O", "O", "O", "O", "O", "La", "La", "La", "La", "La", "La", "La", "La", "La", "O", "O", "O", "O", "O", "O", "O", "O", "O", "Bi", "Bi", "Bi", "Bi", "Bi", "Bi", "Bi", "Bi", "Bi", "Bi", "Bi", "Bi", "Bi", "Bi", "Bi", "Bi", "Bi", "Bi", "Bi", "Bi", "Bi", "Bi", "Bi", "Bi", "Bi", "Bi", "Bi", "Bi", "Bi", "Bi", "Bi", "Bi", "Bi", "Bi", "Bi", "Bi", "Bi", "Bi", "Bi", "Bi", "Bi", "Bi"], "positions_angstrom": [[0.006, 2.272, 5.5], [-1.959, 5.675, 5.5], [-3.923, 9.077, 5.5], [3.934, 2.272, 5.5], [1.97, 5.675, 5.5], [0.006, 9.077, 5.5], [7.863, 2.272, 5.5], [5.898, 5.675, 5.5], [3.934, 9.077, 5.5], [1.982, 1.147, 6.103], [0.018, 4.549, 6.103], [-1.947, 7.951, 6.103], [5.91, 1.147, 6.103], [3.946, 4.549, 6.103], [1.982, 7.951, 6.103], [9.839, 1.147, 6.103], [7.875, 4.549, 6.103], [5.91, 7.951, 6.103], [5.874, 10.192, 7.606], [9.803, 3.388, 7.606], [7.838, 6.79, 7.606], [-1.983, 10.192, 7.606], [1.945, 3.388, 7.606], [-0.019, 6.79, 7.606], [1.945, 10.192, 7.606], [5.874, 3.388, 7.606], [3.91, 6.79, 7.606], [0.004, 2.271, 9.084], [-1.96, 5.673, 9.084], [-3.925, 9.076, 9.084], [3.933, 2.271, 9.084], [1.968, 5.673, 9.084], [0.004, 9.076, 9.084], [7.861, 2.271, 9.084], [5.897, 5.673, 9.084], [3.933, 9.076, 9.084], [1.964, 1.134, 9.743], [0.0, 4.536, 9.743], [-1.964, 7.939, 9.743], [5.893, 1.134, 9.743], [3.929, 4.536, 9.743], [1.964, 7.939, 9.743], [9.822, 1.134, 9.743], [7.857, 4.536, 9.743], [5.893, 7.939, 9.743], [-0.0, 2.271, 11.526], [-1.965, 5.669, 11.528], [-3.929, 9.075, 11.531], [3.931, 2.27, 11.525], [1.966, 5.67, 11.525], [0.004, 9.073, 11.528], [7.859, 2.267, 11.528], [5.891, 5.67, 11.524], [3.931, 9.076, 11.525], [1.966, 1.14, 12.183], [0.003, 4.538, 12.182], [-1.962, 7.938, 12.183], [5.893, 1.134, 12.183], [3.929, 4.536, 12.184], [1.969, 7.937, 12.182], [9.824, 1.135, 12.185], [7.853, 4.537, 12.183], [5.892, 7.938, 12.182], [11.795, 0.014, 13.669], [9.814, 3.407, 13.676], [7.846, 6.803, 13.658], [3.938, -0.001, 13.657], [1.962, 3.405, 13.664], [-0.0, 6.803, 13.66], [7.868, -0.008, 13.673], [5.89, 3.396, 13.668], [3.933, 6.81, 13.664], [0.005, 2.268, 15.177], [-1.971, 5.651, 15.156], [-3.936, 9.083, 15.139], [3.95, 2.276, 15.169], [1.963, 5.663, 15.167], [0.011, 9.066, 15.152], [7.866, 2.27, 15.178], [5.885, 5.68, 15.167], [3.918, 9.082, 15.179], [1.996, 1.137, 15.76], [-0.014, 4.529, 15.768], [-1.98, 7.928, 15.742], [5.915, 1.112, 15.764], [3.934, 4.539, 15.765], [1.955, 7.926, 15.767], [9.828, 1.143, 15.767], [7.84, 4.544, 15.765], [5.893, 7.971, 15.764], [6.689, 11.086, 18.739], [9.272, 3.73, 18.758], [10.149, 8.148, 18.725], [16.853, 2.312, 18.767], [13.479, 5.231, 18.783], [14.343, 9.632, 18.764], [5.9, 6.646, 18.752], [7.587, 8.633, 20.333], [4.214, 11.545, 20.456], [10.944, 5.704, 20.391], [11.81, 10.094, 20.405], [14.311, 2.785, 20.388], [15.17, 7.182, 20.391], [6.757, 4.242, 20.414], [5.061, 9.111, 22.93], [7.586, 1.821, 22.93], [8.428, 6.195, 22.93], [9.27, 10.57, 22.93], [11.796, 3.279, 22.93], [12.638, 7.653, 22.93], [16.005, 4.737, 22.93], [6.744, 11.056, 24.543], [9.27, 3.765, 24.543], [10.112, 8.139, 24.543], [16.847, 2.307, 24.543], [13.479, 5.223, 24.543], [14.321, 9.597, 24.543], [5.903, 6.681, 24.543], [7.586, 8.625, 26.941], [4.219, 11.542, 26.941], [10.954, 5.709, 26.941], [11.796, 10.084, 26.941], [14.321, 2.793, 26.941], [15.163, 7.167, 26.941], [6.744, 4.251, 26.941], [5.061, 9.111, 28.554], [7.586, 1.821, 28.554], [8.428, 6.195, 28.554], [9.27, 10.57, 28.554], [11.796, 3.279, 28.554], [12.638, 7.653, 28.554], [16.005, 4.737, 28.554]]}, "run_times": ["search of a film's placings with PET-MAD (132 atoms): 89 s on 16 vCPUs (AMD EPYC).", "r²SCAN+rVV10 relaxation of a slab, 5 runs (42 to 132 atoms): 46 to 591 s each on 16 vCPUs (AMD EPYC, Intel Xeon).", "r²SCAN+rVV10 relaxation of a joined cell (132 atoms): 290 s on 32 vCPUs (AMD EPYC).", "r²SCAN+rVV10 relaxation of a bare slab, 2 runs (90 atoms): 144 to 227 s each on 16 vCPUs (AMD EPYC).", "r²SCAN+rVV10 relaxation of a bare film in the DFT code, 2 runs (42 atoms): 100 to 117 s each on 16 vCPUs (AMD EPYC, Intel Xeon).", "r²SCAN+rVV10 single point of a crystal (5 atoms): 12 s on 16 vCPUs (Intel Xeon).", "HSE06 single point of a crystal (5 atoms): 10 s on 16 vCPUs (AMD EPYC).", "r²SCAN+rVV10 single point of a joined cell (132 atoms): 103 s on 32 vCPUs (AMD EPYC)."]}